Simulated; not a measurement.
{"formula": "WBe12", "space_group": "I4/mmm", "property": "orbital make-up of the electronic states", "method": {"name": "r²SCAN, with Löwdin's projections of the states", "program": "our DFT code", "known_error": "In our tests on 61 crystals, our DFT code and VASP agreed within 0.05 eV on a centre and 1 point on a share nine times in ten, but another choice of orbitals often changes a share by 10 to 60% of itself, and typically moves a centre by 0.1 eV, or by 0.3 for an early metal's d and 0.7 for a metal's p."}, "notes": ["Our DFT code projects the states on free atoms' orbitals, made orthogonal by Löwdin's method, and our own script averages over energy, so counts and shares are approximate.", "A shell's centre is the mean energy of the middle 80% of its filled states, over all its element's atoms, and its marks are the means around their 10% and 90% points. Its count includes its share of the bonds, so a formally empty shell has one too.", "Energies are from the Fermi level, and states are counted down to −17 eV. A shell may have gaps between its marks, so its centre is a mean and needn't be a level. Weight in a distant band can pull a mark far out, and the centre too.", "Densities of states are of both spins, and are converged to about 5%, except beside narrow peaks and in dips. Those at the Fermi level are averaged over about 0.1 eV, so beside a steep edge they take in its tail.", "These states are calculated without spin–orbit coupling, which would split W 5d."], "caution": "Some of these results are doubtful; see the notes after them.", "structure": {"cell": {"a": 7.197, "c": 4.193}, "sites": [["W", "2a", 0, 0, 0], ["Be", "8f", 0.25, 0.25, 0.25], ["Be", "8i", 0.3508, 0, 0], ["Be", "8j", 0.2897, 0.5, 0]], "relaxed_in": "r²SCAN", "starting_structure": "a calculated one from the Materials Project"}, "values": {"filled_shells": {"W 5d": {"electrons_per_atom": 4.9, "centre_eV": -2.92, "lower_mark_eV": -5.9, "upper_mark_eV": -0.8}}, "states_at_the_fermi_level_per_eV_per_atom": 0.092, "mean_states_per_eV_per_atom_in_ranges_from_the_fermi_level": {"−1.5 to 0 eV": 0.18, "−0.3 to 0 eV": 0.087, "0 to 0.3 eV": 0.16, "0 to 1.5 eV": 0.19}, "shares_at_the_fermi_level_percent": {"W 5d": 38, "the rest": 62}, "states_at_the_fermi_level_per_eV_per_atom_of_its_element": {"W 5d": 0.46}}, "ground_state": {"method": "r²SCAN", "program": "our DFT code", "energy_above_hull_meV_per_atom": 0, "magnetic_order": "none"}, "notes_on_the_results": {"notes": ["Within 1.5 eV of the Fermi level the density of states, per eV and atom and averaged over about 0.1 eV, is highest (0.36) at −1.00 eV. It stays above half of that from −1.28 to −0.73 eV. Within 1.5 eV of the Fermi level it is lowest (0.085) at −0.10 eV.", "The rest of the states lies in shells that aren't named, such as most elements' outer s, or in no orbital, as between the atoms. At the Fermi level it is so large that the named shells are a poor description. Most metals' empty p shells aren't projected on, so their neighbours' counts and shares take in part of that weight."]}, "run_times": {"this_property": ["Our DFT code, r²SCAN single point with density of states (13 atoms, 10×10×10 k-mesh, 18×18×18 k-mesh for the density of states): 12 s on 16 vCPUs (AMD EPYC)."]}}